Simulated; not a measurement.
{"material": "amorphous Al oxynitride with 39% N", "nominal_atomic_percent": {"Al": 44.34, "N": 21.71, "O": 33.95}, "how_its_cells_were_made": "The learned potential PET-MAD-S 1.6 cooled 6 melts of about 97 atoms (starting temperature 3400 to 3900 K) at 75 to 86 K/ps, with its pressure corrected to DFT's, to 45% of their starting temperature, and then to 300 K in a few ps. VASP, in r²SCAN+rVV10 without spin, then relaxed each glass's atoms and volume at 0 K. Springs kept the hot anions from pairing. So fast a quench leaves more disorder than a real glass has, and the composition may really crystallise or unmix.", "cells": 6, "density": {"method": "The volume that VASP's r²SCAN+rVV10 gave after the learned potential's quench.", "known_error": "It was 4% from the measured density (root mean square) in 45 oxide glasses and dense films.", "g_per_cm3": 3.06}, "thermal_conductivity": {"method": "Calculated by the harmonic theory of Allen and Feldman, in r²SCAN+rVV10 without spin, by our plane-wave PAW DFT code. That relaxed each cell's atoms again at its volume, to 0.003 eV/Å, and found its force constants by perturbation theory, at 500 eV and Γ. They were interpolated to 4×4×4 wavevectors, with the long-ranged forces of the Born charges. A mode's diffusivity sums its couplings to the others by the heat flux, and we gave that sum's delta function a Gaussian's standard deviation of 1.6 to 1.7 meV, which is four spacings of the lower half of the modes. The modes have Bose–Einstein statistics, and the structure is frozen at every temperature. Anharmonicity, the long free paths of sound waves, any electrons' heat and a film's interfaces are left out.", "known_error": "It usually reads low, and it failed its check on films. For about 55 bulk oxide glasses at room temperature, it gave a median 0.8 of the measured value, and 0.65 to 1.1 for eight in ten. About a quarter of those were measured as diffusivities, which we multiplied by our own heat capacities. For 19 oxide and nitride films the median was 0.8 too, but that range was 0.5 to 1.6, and it predicted the changes between one laboratory's films no better than assuming none. In–Zn and In–Ga–Zn oxides read 0.45 to 0.75, and no oxide of Hf or Zr could be checked. Other temperatures are nearly unchecked, and the cold values can be much lower still, as Si₃N₄'s was at 100 K.", "numerical_tests": "In tests on three to fourteen oxide cells each, other k-points, a higher cutoff or HSE06 moved the value at 300 K by under 2%. Twice the atoms moved Al₂O₃'s by 2%, and SiO₂'s by −1 ± 8%. VASP's force constants, with our own sum, agreed within 3% in two cells.", "cautions": ["Some of these results are doubtful; see the notes after them."], "at_300_k_w_per_m_k": 1.53, "its_standard_error_over_the_cells": 0.008, "by_cell_at_300_k_w_per_m_k": {"1": 1.51, "2": 1.56, "3": 1.51, "4": 1.54, "5": 1.54, "6": 1.53}, "thermal_diffusivity_at_300_k_mm2_per_s": 0.649, "by_temperature_w_per_m_k": {"100 K": 0.567, "150 K": 0.918, "200 K": 1.19, "250 K": 1.38, "300 K": 1.53, "400 K": 1.72, "500 K": 1.82, "600 K": 1.89}, "notes_on_the_results": {"cautions": ["In cells 1, 2, 4, 5 and 6, halving or doubling the Gaussian changes the value at 100 K by 12 to 16%."]}}, "minimum_thermal_conductivity": {"method": "Cahill and Pohl's formula, for comparison, with the speeds of sound from Voigt's averages of VASP's r²SCAN+rVV10 elastic constants. For those a learned potential proposed how the ions follow a strain.", "known_error": "For about 75 oxides and nitrides, the value at 300 K was a median 1.0 times the measured one, and 0.7 to 1.6 for eight in ten. Such cells' Young's moduli average about a fifth under the measured ones, so the speeds are probably a tenth low.", "longitudinal_and_transverse_speeds_km_per_s": [8.78, 4.88], "at_300_k_w_per_m_k": 1.5, "at_high_temperature_w_per_m_k": 2.1}, "thermodynamics": {"method": "Our harmonic sums over the same r²SCAN+rVV10 modes of our DFT code, at constant volume.", "known_error": "They weren't checked against measurements. They leave out anharmonicity, expansion, the glass transition and the configurational entropy.", "heat_capacity_j_per_g_k": {"100 K": 0.204, "150 K": 0.376, "200 K": 0.533, "250 K": 0.665, "300 K": 0.771, "400 K": 0.918, "500 K": 1.01, "600 K": 1.06}, "vibrational_entropy_at_300_k_j_per_k_and_mole_of_atoms": 12.4, "zero_point_energy_mev_per_atom": 93.1}, "vibrations": {"method": "Our sums over the same harmonic r²SCAN+rVV10 modes and Allen–Feldman diffusivities of our DFT code, with the cells pooled. A participation ratio is 1 where all atoms share a mode's energy equally.", "known_error": "They weren't checked against measurements. In four cells of various glasses, VASP's wavenumbers agreed within about 5 cm⁻¹ (root mean square). So small a cell describes the lowest band poorly, and overstates a localised mode's participation ratio.", "columns": ["per cent of the modes", "their mean diffusivity in mm²/s", "per cent of the conductivity at 300 K", "their mean participation ratio at Γ", "per cent of the infrared intensity at Γ, by the Born charges of every cell"], "by_wavenumber_per_cm": {"0 to 100": [1.5, 1.991, 7.2, 0.22, 0.5], "100 to 200": [9.4, 0.908, 19.9, 0.48, 1.7], "200 to 300": [14.4, 0.774, 24.2, 0.49, 3.1], "300 to 400": [14.3, 0.724, 20.2, 0.49, 5.9], "400 to 500": [11.4, 0.616, 11.8, 0.47, 7.4], "500 to 600": [12.2, 0.456, 7.9, 0.44, 14.4], "600 to 700": [12.5, 0.286, 4.1, 0.36, 27.2], "700 to 800": [11.1, 0.249, 2.5, 0.29, 24.8], "800 to 900": [8.6, 0.26, 1.6, 0.24, 10.4], "900 to 1000": [4.1, 0.253, 0.6, 0.12, 4.0], "1000 to 1100": [0.5, 0.099, 0.0, 0.03, 0.6]}}, "dielectric_response": {"method": "Perturbation theory in r²SCAN+rVV10 by our DFT code, on a shifted 2×2×2 mesh, with the ions' part from the harmonic modes at Γ. One soft mode can dominate that part in a cell, so these are medians over every cell.", "known_error": "These weren't themselves checked against measurements. In 356 oxide cells both constants were a median 2% above those of a method in VASP, whose static constant erred by about 25% against measured oxides. That one was 1.6 to 1.8 times too high for five of nine films with much La or Zr, and only 0.4 to 0.6 of the four highest measured constants, those of Nb₂O₅, SrTa₂O₆, LaLuO₃ and a bismuth borate.", "electronic_dielectric_constant": 3.35, "static_dielectric_constant": 9.07, "mean_born_charges_e": {"Al": 2.66, "N": -2.28, "O": -2.0}}, "run_times": ["r²SCAN+rVV10 relaxation, perturbation theory with a field and Allen–Feldman sums in our DFT code, 6 runs (97 to 99 atoms): 281 to 396 s each on 16 vCPUs (AMD EPYC, Intel Xeon)."]}